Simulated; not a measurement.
{"formula": "YAgIn", "space_group": "P6_3/mmc", "property": "relaxed structure and formation energy", "method": {"name": "r²SCAN", "program": "dft", "known_error": "On alloys and other crystals with few anions or none in our tests, it missed measured formation enthalpies by 0.05 eV per atom and volumes by 1.5% on average. Its competing phases and elements may have used any of our builds. Put on one zero, their energies agreed within 0.13 meV per atom in nine of ten, but about one magnetic run in fifty ended in another state."}, "notes": ["A learned potential took the relaxation's first steps, and DFT finished it. No distortion of lower symmetry was looked for, except any that an order of spins or orbitals brings, so the crystal may be unstable against one.", "The hull is built from a list of measured and predicted phases of these elements, in the same method. Most of those were relaxed by a learned potential and then loosely by DFT, which in a few left the potential's cell as it was.", "In our tests the cohesive energies of 22 transition metals missed by 0.4 eV per atom on average, and a compound carries its elements' errors in proportion.", "The states at the Fermi level are averaged over about 0.1 eV.", "The formation energy is relative to hcp Y (ferromagnetic in r²SCAN, unlike the real metal; the moments lower that metal by about 40 meV per Y atom), fcc Ag and tetragonal In."], "values": {"formation_energy_eV_per_atom": -0.489, "energy_above_hull_meV_per_atom": 24, "cohesive_energy_eV_per_atom": 3.62, "band_gap_eV": 0.0, "states_at_fermi_level_per_eV_per_atom": 0.56, "unenhanced_sommerfeld_coefficient_mJ_per_K2_per_mol_of_atoms": 1.31, "density_g_per_cm3": 7.34, "volume_Å3_per_atom": 23.49, "magnetic_order": "none", "dimensions_of_bonding": 3, "is_polar": false, "nearest_neighbours_Å": {"Ag–In": 2.77, "Y–Ag": 3.29}, "neighbours": {"Y": "6 Ag at 3.29 Å, 6 In at 3.29 Å and 2 Y at 3.54 Å", "Ag": "5 In (3 at 2.77 and 2 at 3.54 Å) and 6 Y at 3.29 Å", "In": "5 Ag (3 at 2.77 and 2 at 3.54 Å) and 6 Y at 3.29 Å"}, "lowest_mixture_of_other_formulas": [{"formula": "Y2AgIn3", "space_group": "P3m1", "share_of_atoms": 0.667, "formation_energy_eV_per_atom": -0.57, "structure_is_by_analogy": true}, {"formula": "YAg2", "space_group": "I4/mmm", "share_of_atoms": 0.333, "formation_energy_eV_per_atom": -0.315, "structure_is_from": "the Materials Project"}], "energy_above_that_mixture_meV_per_atom": -4}, "structure": {"cell": {"a": 4.796, "c": 7.074}, "sites": [["Y", "2a", 0, 0, 0], ["Ag", "2c", "1/3", "2/3", 0.25], ["In", "2d", "1/3", "2/3", 0.75]], "relaxed_in": "r²SCAN", "before_relaxation": {"source": "a calculated one from the Alexandria database", "space_group": "P6_3/mmc", "cell": {"a": 4.882, "c": 6.891}, "sites": [["Y", "2a", 0, 0, 0], ["Ag", "2c", "1/3", "2/3", 0.25], ["In", "2d", "1/3", "2/3", 0.75]]}}, "notes_on_the_results": {"notes": ["The crystal lies 24 meV per atom above another structure of this formula, one built by analogy with a form of YAuIn, in space group P-62m. That structure has a formation energy of −0.513 eV per atom and 23.2 Å³ per atom, and is listed with 9 atoms in its primitive cell. On its own mesh of k-points, that structure's gap is zero in r²SCAN.", "No lower state came from starting with parallel or opposed spins. The first, coarse run had moments, which died in the relaxation."]}, "run_times": {"relaxation_and_ground_state": ["The learned potential PET-MAD, first guess at the structure, which DFT may not use (6 atoms): 14 s on 4 vCPUs (AMD EPYC).", "r²SCAN single point, 10 runs: from 5 s to 22 s (both of those: 6 atoms, 320 k-points, spin-polarised, light settings) on 4 vCPUs, summing to 2.3 min.", "r²SCAN single point, 3 runs (12 atoms, spin-polarised, light settings): from 10 s (160 k-points) to 17 s (256 k-points) on 16 vCPUs, summing to 40 s.", "r²SCAN relaxation, 2 runs (6 atoms, 384 k-points, spin-polarised, 4 steps): 9 to 18 s each on 16 vCPUs.", "r²SCAN single point with band energies (6 atoms, 384 k-points, bands at 152 k-points): 16 s on 4 vCPUs (Intel Xeon).", "Together these used 29 vCPU-minutes."]}}